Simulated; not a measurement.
{"material": "amorphous Sr₀.₈Mg₀.₂O₁ on GaN", "family": "amorphous insulators on GaN and silicon carbide", "design": {"channel": "GaN", "host": "Sr", "guest": "Mg", "share": 0.2, "nitrogen": 0}, "what": "one periodic stack of amorphous Sr₀.₈Mg₀.₂O₁ and GaN(0001), with two interfaces", "formula": "Ga120Mg11Sr44H18N120O64", "method": "Quenched from the melt with the learned potential PET-MAD, and partly relaxed in r²SCAN with the channel's inner planes held. The barriers use this stack's line-up, HSE06 edges for the channel, and dielectric-dependent PBE0 edges for the vibrating glass. The channel is two mirrored halves, whose backs are capped with hydrogen and face each other across a gap.", "check_against_measurements": {"summary": "Barriers for holes were compared with 18 photoemission values from three groups, mostly of simple oxides on GaN. A change of insulator within one group's values was 0.63 eV off, against 1.03 eV for predicting no change, but among the metal oxides alone it was hardly better than predicting no change. Barriers for electrons failed the same check (1.6 eV off, no better than no change), and oxynitrides, the interface's own dipole and the other properties are unchecked.", "properties": {"barrier for holes": {"bar": "missed, with an error in a change of 0.63 eV, where 0.5 was allowed and predicting no change gives 1.03", "least_change_taken_as_resolved": "0.65 eV"}}, "failed": {"barrier for electrons": "an error in a change of 1.63 eV, against a bar of 0.50 and 1.60 for predicting no change"}}, "known_limit": "Against 12 measured cases on GaN and SiC, ten of this method's conduction edges were within about 0.8 eV, as often high as low. MgO's was about 3 eV too low, and that of an oxide of Al and Ti 1.5 eV too high. So a change in the barrier for electrons between insulators was no better than predicting none.", "caveats": ["By our own rule, a cell is partly crystallised if its cations' strongest Bragg peak is over half a perfect crystal's. Glassy ones have 0.15 to 0.4 of it, and some lie between.", "The hybrid's gaps of these glasses can miss those of real films by about 2 eV either way. Silica's is 9.9 eV against a measured 8.9 (Afanas'ev and Stesmans, 2000), and MgO's barriers on GaN are 2.3 eV for holes and 0.1 for electrons, against a measured 1.2 and 2.8 (Supardan and colleagues, 2019)."], "quench_ps": 13.8, "partly_crystallised": false, "strongest_bragg_peak_of_the_cations": 0.281, "barriers_ev": {"electrons": 1.196, "holes": 0.231}, "r2scan_gap_at_one_k_point_ev": 1.742, "largest_force_left_ev_angstrom": 0.09, "structure_from_learned_potential": {"lattice_angstrom": [[9.567, 5.524, 0.0], [-9.567, 5.524, 0.0], [0.0, 0.0, 50.938]], "sites_fractional": [["Ga", 0.0024, 0.5024, 0.5395], ["Ga", 0.161, 0.8282, 0.5529], ["Ga", 0.9898, 0.992, 0.5541], ["Ga", 0.1688, 0.3278, 0.5517], ["Ga", 0.3239, 0.6554, 0.5528], ["Ga", 0.3432, 0.1672, 0.5557], ["Ga", 0.5038, 0.5078, 0.5533], ["Ga", 0.6665, 0.8353, 0.5427], ["Ga", 0.5009, 0.9907, 0.5531], ["Ga", 0.6734, 0.3411, 0.5521], ["Ga", 0.8376, 0.6702, 0.543], ["Ga", 0.8307, 0.1699, 0.5542], ["N", 0.1691, 0.6704, 0.5365], ["N", 0.3337, 0.995, 0.5407], ["N", 0.1661, 0.1563, 0.5407], ["N", 0.3339, 0.4963, 0.5385], ["N", 0.4926, 0.8221, 0.5377], ["N", 0.5043, 0.3398, 0.54], ["N", 0.6701, 0.6687, 0.5367], ["N", 0.8327, 0.0062, 0.5382], ["N", 0.6638, 0.1665, 0.5397], ["N", 0.8348, 0.5033, 0.5353], ["N", 0.0021, 0.8373, 0.5375], ["N", 0.9992, 0.3317, 0.5381], ["Ga", 0.1709, 0.6712, 0.4985], ["Ga", 0.3341, 0.0007, 0.5016], ["Ga", 0.168, 0.1647, 0.5016], ["Ga", 0.3334, 0.4996, 0.5006], ["Ga", 0.4964, 0.8324, 0.4993], ["Ga", 0.4994, 0.3335, 0.5013], ["Ga", 0.6645, 0.6646, 0.498], ["Ga", 0.8363, 0.0035, 0.4995], ["Ga", 0.6661, 0.1662, 0.5011], ["Ga", 0.8305, 0.4984, 0.4971], ["Ga", 0.0034, 0.8369, 0.4992], ["Ga", 0.0001, 0.329, 0.4992], ["N", 0.0, 0.5, 0.4873], ["N", 0.1667, 0.8333, 0.4873], ["N", 0.0, 0.0, 0.4873], ["N", 0.1667, 0.3333, 0.4873], ["N", 0.3333, 0.6667, 0.4873], ["N", 0.3333, 0.1667, 0.4873], ["N", 0.5, 0.5, 0.4873], ["N", 0.6667, 0.8333, 0.4873], ["N", 0.5, 0.0, 0.4873], ["N", 0.6667, 0.3333, 0.4873], ["N", 0.8333, 0.6667, 0.4873], ["N", 0.8333, 0.1667, 0.4873], ["Ga", 0.0, 0.5, 0.4488], ["Ga", 0.1667, 0.8333, 0.4488], ["Ga", 0.0, 0.0, 0.4488], ["Ga", 0.1667, 0.3333, 0.4488], ["Ga", 0.3333, 0.6667, 0.4488], ["Ga", 0.3333, 0.1667, 0.4488], ["Ga", 0.5, 0.5, 0.4488], ["Ga", 0.6667, 0.8333, 0.4488], ["Ga", 0.5, 0.0, 0.4488], ["Ga", 0.6667, 0.3333, 0.4488], ["Ga", 0.8333, 0.6667, 0.4488], ["Ga", 0.8333, 0.1667, 0.4488], ["N", 0.1667, 0.6667, 0.4363], ["N", 0.3333, 1.0, 0.4363], ["N", 0.1667, 0.1667, 0.4363], ["N", 0.3333, 0.5, 0.4363], ["N", 0.5, 0.8333, 0.4363], ["N", 0.5, 0.3333, 0.4363], ["N", 0.6667, 0.6667, 0.4363], ["N", 0.8333, 1.0, 0.4363], ["N", 0.6667, 0.1667, 0.4363], ["N", 0.8333, 0.5, 0.4363], ["N", 0.0, 0.8333, 0.4363], ["N", 1.0, 0.3333, 0.4363], ["Ga", 0.1667, 0.6667, 0.3979], ["Ga", 0.3333, 1.0, 0.3979], ["Ga", 0.1667, 0.1667, 0.3979], ["Ga", 0.3333, 0.5, 0.3979], ["Ga", 0.5, 0.8333, 0.3979], ["Ga", 0.5, 0.3333, 0.3979], ["Ga", 0.6667, 0.6667, 0.3979], ["Ga", 0.8333, 1.0, 0.3979], ["Ga", 0.6667, 0.1667, 0.3979], ["Ga", 0.8333, 0.5, 0.3979], ["Ga", 0.0, 0.8333, 0.3979], ["Ga", 1.0, 0.3333, 0.3979], ["N", 0.0, 0.5, 0.3853], ["N", 0.1667, 0.8333, 0.3853], ["N", 0.0, 0.0, 0.3853], ["N", 0.1667, 0.3333, 0.3853], ["N", 0.3333, 0.6667, 0.3853], ["N", 0.3333, 0.1667, 0.3853], ["N", 0.5, 0.5, 0.3853], ["N", 0.6667, 0.8333, 0.3853], ["N", 0.5, 0.0, 0.3853], ["N", 0.6667, 0.3333, 0.3853], ["N", 0.8333, 0.6667, 0.3853], ["N", 0.8333, 0.1667, 0.3853], ["Ga", 0.0, 0.5, 0.3469], ["Ga", 0.1667, 0.8333, 0.3469], ["Ga", 0.0, 0.0, 0.3469], ["Ga", 0.1667, 0.3333, 0.3469], ["Ga", 0.3333, 0.6667, 0.3469], ["Ga", 0.3333, 0.1667, 0.3469], ["Ga", 0.5, 0.5, 0.3469], ["Ga", 0.6667, 0.8333, 0.3469], ["Ga", 0.5, 0.0, 0.3469], ["Ga", 0.6667, 0.3333, 0.3469], ["Ga", 0.8333, 0.6667, 0.3469], ["Ga", 0.8333, 0.1667, 0.3469], ["N", 0.1667, 0.6667, 0.3343], ["N", 0.3333, 1.0, 0.3343], ["N", 0.1667, 0.1667, 0.3343], ["N", 0.3333, 0.5, 0.3343], ["N", 0.5, 0.8333, 0.3343], ["N", 0.5, 0.3333, 0.3343], ["N", 0.6667, 0.6667, 0.3343], ["N", 0.8333, 1.0, 0.3343], ["N", 0.6667, 0.1667, 0.3343], ["N", 0.8333, 0.5, 0.3343], ["N", 0.0, 0.8333, 0.3343], ["N", 1.0, 0.3333, 0.3343], ["H", 0.3333, 1.0, 0.3143], ["H", 0.1667, 0.1667, 0.3143], ["H", 0.3333, 0.5, 0.3143], ["H", 0.5, 0.8333, 0.3143], ["H", 0.6667, 0.6667, 0.3143], ["H", 0.6667, 0.1667, 0.3143], ["H", 0.8333, 0.5, 0.3143], ["H", 0.0, 0.8333, 0.3143], ["H", 1.0, 0.3333, 0.3143], ["Ga", 0.003, 0.5038, 1.0], ["Ga", 0.1648, 0.8332, 0.0127], ["Ga", 0.0085, 0.0044, 0.9997], ["Ga", 0.1686, 0.3357, 0.9979], ["Ga", 0.3407, 0.6762, 0.9986], ["Ga", 0.3327, 0.168, 0.9958], ["Ga", 0.4985, 0.4986, 0.009], ["Ga", 0.6704, 0.8344, 0.9993], ["Ga", 0.5023, 0.0044, 0.0007], ["Ga", 0.673, 0.3407, 0.9981], ["Ga", 0.8373, 0.6666, 0.9965], ["Ga", 0.8297, 0.1623, 0.9977], ["N", 0.1722, 0.6682, 0.0138], ["N", 0.3328, 0.0044, 0.0132], ["N", 0.1733, 0.1729, 0.0119], ["N", 0.3329, 0.5047, 0.0123], ["N", 0.5064, 0.8381, 0.0131], ["N", 0.4984, 0.33, 0.0123], ["N", 0.6699, 0.6658, 0.0122], ["N", 0.8376, 0.0004, 0.012], ["N", 0.669, 0.1723, 0.0122], ["N", 0.8375, 0.506, 0.0124], ["N", 0.9954, 0.8309, 0.0138], ["N", 0.0, 0.3325, 0.0117], ["Ga", 0.167, 0.6624, 0.0523], ["Ga", 0.3378, 0.0052, 0.0519], ["Ga", 0.1683, 0.168, 0.05], ["Ga", 0.3301, 0.4999, 0.0515], ["Ga", 0.5011, 0.8339, 0.0508], ["Ga", 0.5, 0.3297, 0.0512], ["Ga", 0.6699, 0.6694, 0.0514], ["Ga", 0.8339, 0.0012, 0.0503], ["Ga", 0.6687, 0.1683, 0.0503], ["Ga", 0.8337, 0.501, 0.0503], ["Ga", 0.9948, 0.8329, 0.0522], ["Ga", 0.9992, 0.3319, 0.0499], ["N", 0.0, 0.5, 0.0636], ["N", 0.1667, 0.8333, 0.0636], ["N", 0.0, 0.0, 0.0636], ["N", 0.1667, 0.3333, 0.0636], ["N", 0.3333, 0.6667, 0.0636], ["N", 0.3333, 0.1667, 0.0636], ["N", 0.5, 0.5, 0.0636], ["N", 0.6667, 0.8333, 0.0636], ["N", 0.5, 0.0, 0.0636], ["N", 0.6667, 0.3333, 0.0636], ["N", 0.8333, 0.6667, 0.0636], ["N", 0.8333, 0.1667, 0.0636], ["Ga", 0.0, 0.5, 0.102], ["Ga", 0.1667, 0.8333, 0.102], ["Ga", 0.0, 0.0, 0.102], ["Ga", 0.1667, 0.3333, 0.102], ["Ga", 0.3333, 0.6667, 0.102], ["Ga", 0.3333, 0.1667, 0.102], ["Ga", 0.5, 0.5, 0.102], ["Ga", 0.6667, 0.8333, 0.102], ["Ga", 0.5, 0.0, 0.102], ["Ga", 0.6667, 0.3333, 0.102], ["Ga", 0.8333, 0.6667, 0.102], ["Ga", 0.8333, 0.1667, 0.102], ["N", 0.1667, 0.6667, 0.1145], ["N", 0.3333, 1.0, 0.1145], ["N", 0.1667, 0.1667, 0.1145], ["N", 0.3333, 0.5, 0.1145], ["N", 0.5, 0.8333, 0.1145], ["N", 0.5, 0.3333, 0.1145], ["N", 0.6667, 0.6667, 0.1145], ["N", 0.8333, 1.0, 0.1145], ["N", 0.6667, 0.1667, 0.1145], ["N", 0.8333, 0.5, 0.1145], ["N", 0.0, 0.8333, 0.1145], ["N", 1.0, 0.3333, 0.1145], ["Ga", 0.1667, 0.6667, 0.153], ["Ga", 0.3333, 1.0, 0.153], ["Ga", 0.1667, 0.1667, 0.153], ["Ga", 0.3333, 0.5, 0.153], ["Ga", 0.5, 0.8333, 0.153], ["Ga", 0.5, 0.3333, 0.153], ["Ga", 0.6667, 0.6667, 0.153], ["Ga", 0.8333, 1.0, 0.153], ["Ga", 0.6667, 0.1667, 0.153], ["Ga", 0.8333, 0.5, 0.153], ["Ga", 0.0, 0.8333, 0.153], ["Ga", 1.0, 0.3333, 0.153], ["N", 0.0, 0.5, 0.1655], ["N", 0.1667, 0.8333, 0.1655], ["N", 0.0, 0.0, 0.1655], ["N", 0.1667, 0.3333, 0.1655], ["N", 0.3333, 0.6667, 0.1655], ["N", 0.3333, 0.1667, 0.1655], ["N", 0.5, 0.5, 0.1655], ["N", 0.6667, 0.8333, 0.1655], ["N", 0.5, 0.0, 0.1655], ["N", 0.6667, 0.3333, 0.1655], ["N", 0.8333, 0.6667, 0.1655], ["N", 0.8333, 0.1667, 0.1655], ["Ga", 0.0, 0.5, 0.2039], ["Ga", 0.1667, 0.8333, 0.2039], ["Ga", 0.0, 0.0, 0.2039], ["Ga", 0.1667, 0.3333, 0.2039], ["Ga", 0.3333, 0.6667, 0.2039], ["Ga", 0.3333, 0.1667, 0.2039], ["Ga", 0.5, 0.5, 0.2039], ["Ga", 0.6667, 0.8333, 0.2039], ["Ga", 0.5, 0.0, 0.2039], ["Ga", 0.6667, 0.3333, 0.2039], ["Ga", 0.8333, 0.6667, 0.2039], ["Ga", 0.8333, 0.1667, 0.2039], ["N", 0.1667, 0.6667, 0.2165], ["N", 0.3333, 1.0, 0.2165], ["N", 0.1667, 0.1667, 0.2165], ["N", 0.3333, 0.5, 0.2165], ["N", 0.5, 0.8333, 0.2165], ["N", 0.5, 0.3333, 0.2165], ["N", 0.6667, 0.6667, 0.2165], ["N", 0.8333, 1.0, 0.2165], ["N", 0.6667, 0.1667, 0.2165], ["N", 0.8333, 0.5, 0.2165], ["N", 0.0, 0.8333, 0.2165], ["N", 1.0, 0.3333, 0.2165], ["H", 0.3333, 1.0, 0.2365], ["H", 0.1667, 0.1667, 0.2365], ["H", 0.3333, 0.5, 0.2365], ["H", 0.5, 0.8333, 0.2365], ["H", 0.6667, 0.6667, 0.2365], ["H", 0.6667, 0.1667, 0.2365], ["H", 0.8333, 0.5, 0.2365], ["H", 0.0, 0.8333, 0.2365], ["H", 1.0, 0.3333, 0.2365], ["O", 0.6363, 0.829, 0.8612], ["Mg", 0.8511, 0.2823, 0.7154], ["O", 0.4242, 0.0579, 0.644], ["Mg", 0.4728, 0.4356, 0.8894], ["O", 0.1833, 0.3928, 0.8302], ["O", 0.9584, 0.881, 0.685], ["Sr", 0.1603, 0.0009, 0.7926], ["O", 0.9349, 0.1596, 0.71], ["O", 0.3054, 0.0832, 0.6968], ["O", 0.1407, 0.7349, 0.9204], ["O", 0.7467, 0.708, 0.6418], ["O", 0.86, 0.2627, 0.8586], ["Sr", 0.6243, 0.1266, 0.7635], ["O", 0.6707, 0.8213, 0.9634], ["Sr", 0.7699, 0.7515, 0.8868], ["O", 0.1711, 0.3478, 0.962], ["O", 0.3225, 0.7262, 0.7091], ["Sr", 0.0025, 0.1406, 0.6153], ["O", 0.5432, 0.578, 0.5867], ["Mg", 0.799, 0.8683, 0.6662], ["O", 0.8359, 0.687, 0.9604], ["Sr", 0.9422, 0.1365, 0.7594], ["O", 0.7095, 0.6453, 0.7628], ["O", 0.4604, 0.6815, 0.7974], ["O", 0.4814, 0.9985, 0.9657], ["Sr", 0.5713, 0.4345, 0.7989], ["Sr", 0.5354, 0.5838, 0.6712], ["O", 0.4276, 0.7075, 0.6431], ["O", 0.3191, 0.2505, 0.7958], ["Sr", 0.1926, 0.5953, 0.6676], ["O", 0.8434, 0.1906, 0.5895], ["O", 0.7408, 0.3612, 0.6456], ["Mg", 0.5337, 0.8706, 0.9501], ["Sr", 0.5156, 0.9157, 0.6709], ["O", 0.6543, 0.8219, 0.6944], ["O", 0.0233, 0.5184, 0.9649], ["Sr", 0.1742, 0.7766, 0.8754], ["Sr", 0.94, 0.3594, 0.8107], ["O", 0.62, 0.4085, 0.9073], ["Sr", 0.9962, 0.8299, 0.6217], ["O", 0.8984, 0.9561, 0.9137], ["Sr", 0.8915, 0.6126, 0.6821], ["O", 0.1548, 0.0639, 0.6406], ["O", 0.3052, 0.6568, 0.8786], ["Sr", 0.7067, 0.8347, 0.7888], ["O", 0.357, 0.7086, 0.9637], ["Sr", 0.6278, 0.1745, 0.6091], ["Mg", 0.8584, 0.8735, 0.9489], ["Mg", 0.5921, 0.4904, 0.7374], ["O", 0.088, 0.3892, 0.6383], ["O", 0.1125, 0.7848, 0.5869], ["Mg", 0.7427, 0.007, 0.7109], ["O", 0.0019, 0.685, 0.7304], ["O", 0.4411, 0.3681, 0.6438], ["O", 0.6548, 0.5097, 0.7014], ["O", 0.53, 0.6234, 0.9068], ["O", 0.8805, 0.3196, 0.7522], ["O", 0.1414, 0.7698, 0.6528], ["Sr", 0.9011, 0.5462, 0.9287], ["Sr", 0.1133, 0.5395, 0.7327], ["Sr", 0.9338, 0.7188, 0.8272], ["O", 0.0364, 0.9864, 0.9654], ["Sr", 0.8827, 0.8211, 0.7297], ["Sr", 0.4347, 0.6167, 0.8433], ["O", 0.0886, 0.031, 0.7484], ["Sr", 0.5905, 0.5391, 0.9462], ["Sr", 0.111, 0.1252, 0.6883], ["O", 0.6721, 0.3786, 0.9638], ["O", 0.2687, 0.6254, 0.5867], ["Sr", 0.2989, 0.78, 0.7962], ["O", 0.1792, 0.8451, 0.8273], ["O", 0.2659, 0.3063, 0.8904], ["Sr", 0.3138, 0.8275, 0.6125], ["Sr", 0.8554, 0.52, 0.764], ["O", 0.9107, 0.6454, 0.8721], ["Sr", 0.2782, 0.4522, 0.7848], ["Mg", 0.9906, 0.3363, 0.9539], ["Sr", 0.5495, 0.2633, 0.6787], ["O", 0.7759, 0.1062, 0.7978], ["O", 0.7474, 0.397, 0.5847], ["Sr", 0.2332, 0.8834, 0.7252], ["O", 0.8279, 0.1603, 0.9618], ["O", 0.7986, 0.4742, 0.8133], ["Mg", 0.5043, 0.7818, 0.8914], ["O", 0.3563, 0.9748, 0.7661], ["O", 0.5279, 0.9512, 0.5869], ["Sr", 0.8024, 0.1069, 0.911], ["O", 0.9902, 0.3633, 0.9168], ["Sr", 0.154, 0.1663, 0.9321], ["O", 0.5548, 0.9406, 0.9145], ["O", 0.3963, 0.4585, 0.7413], ["Sr", 0.6567, 0.4866, 0.6172], ["O", 0.9705, 0.4451, 0.694], ["O", 0.596, 0.3366, 0.7571], ["Sr", 0.6505, 0.8281, 0.6097], ["Sr", 0.501, 0.7171, 0.734], ["Sr", 0.8095, 0.0398, 0.8395], ["Sr", 0.2738, 0.2474, 0.843], ["Sr", 0.7341, 0.4052, 0.8625], ["O", 0.3972, 0.1801, 0.59], ["Sr", 0.3285, 0.4825, 0.6146], ["Sr", 0.0084, 0.444, 0.5991], ["O", 0.6687, 0.1324, 0.7009], ["Sr", 0.2373, 0.5725, 0.9278], ["Sr", 0.5465, 0.1902, 0.9363], ["Sr", 0.1023, 0.397, 0.8745], ["Sr", 0.3443, 0.2066, 0.7462], ["Mg", 0.3455, 0.1794, 0.6267], ["O", 0.9257, 0.9256, 0.8146], ["O", 0.1246, 0.5544, 0.7802], ["O", 0.9163, 0.9327, 0.5872], ["O", 0.7116, 0.9431, 0.7473], ["Mg", 0.2373, 0.9709, 0.6629], ["O", 0.1526, 0.3184, 0.5865], ["O", 0.5143, 0.4394, 0.85], ["Sr", 0.2242, 0.8737, 0.9553], ["O", 0.7746, 0.0071, 0.6456], ["O", 0.3382, 0.1579, 0.9598], ["Sr", 0.8696, 0.2577, 0.6611]]}, "structure_after_r2scan": {"lattice_angstrom": [[9.567, 5.524, 0.0], [-9.567, 5.524, 0.0], [0.0, 0.0, 50.938]], "sites_fractional": [["Ga", 0.002, 0.5025, 0.5408], ["Ga", 0.1593, 0.8262, 0.5528], ["Ga", 0.9884, 0.9887, 0.5537], ["Ga", 0.1664, 0.3247, 0.5519], ["Ga", 0.3222, 0.652, 0.5529], ["Ga", 0.3414, 0.1649, 0.5556], ["Ga", 0.5016, 0.504, 0.5534], ["Ga", 0.6667, 0.8336, 0.5444], ["Ga", 0.4981, 0.9862, 0.553], ["Ga", 0.6711, 0.3375, 0.5522], ["Ga", 0.8373, 0.6693, 0.5451], ["Ga", 0.8283, 0.1662, 0.5539], ["N", 0.1689, 0.669, 0.5365], ["N", 0.3325, 0.9933, 0.5406], ["N", 0.165, 0.1543, 0.5405], ["N", 0.332, 0.4929, 0.5385], ["N", 0.4925, 0.8192, 0.5378], ["N", 0.5027, 0.3368, 0.5399], ["N", 0.6692, 0.6666, 0.5373], ["N", 0.8319, 0.0041, 0.538], ["N", 0.6614, 0.163, 0.5396], ["N", 0.8337, 0.5022, 0.5358], ["N", 0.001, 0.8347, 0.5373], ["N", 0.9976, 0.3308, 0.5383], ["Ga", 0.1705, 0.6707, 0.4988], ["Ga", 0.3337, 0.0002, 0.5018], ["Ga", 0.1676, 0.1641, 0.5018], ["Ga", 0.3332, 0.4991, 0.5007], ["Ga", 0.4969, 0.8319, 0.4996], ["Ga", 0.4991, 0.3332, 0.5014], ["Ga", 0.6651, 0.6648, 0.4987], ["Ga", 0.8355, 0.0028, 0.4997], ["Ga", 0.6656, 0.1657, 0.5012], ["Ga", 0.8307, 0.4989, 0.4978], ["Ga", 0.0023, 0.8357, 0.4994], ["Ga", 1.0, 0.3295, 0.4996], ["N", 0.0, 0.5, 0.4873], ["N", 0.1667, 0.8333, 0.4873], ["N", 0.0, 0.0, 0.4873], ["N", 0.1667, 0.3333, 0.4873], ["N", 0.3333, 0.6667, 0.4873], ["N", 0.3333, 0.1667, 0.4873], ["N", 0.5, 0.5, 0.4873], ["N", 0.6667, 0.8333, 0.4873], ["N", 0.5, 0.0, 0.4873], ["N", 0.6667, 0.3333, 0.4873], ["N", 0.8333, 0.6667, 0.4873], ["N", 0.8333, 0.1667, 0.4873], ["Ga", 0.0, 0.5, 0.4488], ["Ga", 0.1667, 0.8333, 0.4488], ["Ga", 0.0, 0.0, 0.4488], ["Ga", 0.1667, 0.3333, 0.4488], ["Ga", 0.3333, 0.6667, 0.4488], ["Ga", 0.3333, 0.1667, 0.4488], ["Ga", 0.5, 0.5, 0.4488], ["Ga", 0.6667, 0.8333, 0.4488], ["Ga", 0.5, 0.0, 0.4488], ["Ga", 0.6667, 0.3333, 0.4488], ["Ga", 0.8333, 0.6667, 0.4488], ["Ga", 0.8333, 0.1667, 0.4488], ["N", 0.1667, 0.6667, 0.4363], ["N", 0.3333, 1.0, 0.4363], ["N", 0.1667, 0.1667, 0.4363], ["N", 0.3333, 0.5, 0.4363], ["N", 0.5, 0.8333, 0.4363], ["N", 0.5, 0.3333, 0.4363], ["N", 0.6667, 0.6667, 0.4363], ["N", 0.8333, 1.0, 0.4363], ["N", 0.6667, 0.1667, 0.4363], ["N", 0.8333, 0.5, 0.4363], ["N", 0.0, 0.8333, 0.4363], ["N", 1.0, 0.3333, 0.4363], ["Ga", 0.1667, 0.6667, 0.3979], ["Ga", 0.3333, 1.0, 0.3979], ["Ga", 0.1667, 0.1667, 0.3979], ["Ga", 0.3333, 0.5, 0.3979], ["Ga", 0.5, 0.8333, 0.3979], ["Ga", 0.5, 0.3333, 0.3979], ["Ga", 0.6667, 0.6667, 0.3979], ["Ga", 0.8333, 1.0, 0.3979], ["Ga", 0.6667, 0.1667, 0.3979], ["Ga", 0.8333, 0.5, 0.3979], ["Ga", 0.0, 0.8333, 0.3979], ["Ga", 1.0, 0.3333, 0.3979], ["N", 0.0, 0.5, 0.3853], ["N", 0.1667, 0.8333, 0.3853], ["N", 0.0, 0.0, 0.3853], ["N", 0.1667, 0.3333, 0.3853], ["N", 0.3333, 0.6667, 0.3853], ["N", 0.3333, 0.1667, 0.3853], ["N", 0.5, 0.5, 0.3853], ["N", 0.6667, 0.8333, 0.3853], ["N", 0.5, 0.0, 0.3853], ["N", 0.6667, 0.3333, 0.3853], ["N", 0.8333, 0.6667, 0.3853], ["N", 0.8333, 0.1667, 0.3853], ["Ga", 0.0, 0.5, 0.3469], ["Ga", 0.1667, 0.8333, 0.3469], ["Ga", 0.0, 0.0, 0.3469], ["Ga", 0.1667, 0.3333, 0.3469], ["Ga", 0.3333, 0.6667, 0.3469], ["Ga", 0.3333, 0.1667, 0.3469], ["Ga", 0.5, 0.5, 0.3469], ["Ga", 0.6667, 0.8333, 0.3469], ["Ga", 0.5, 0.0, 0.3469], ["Ga", 0.6667, 0.3333, 0.3469], ["Ga", 0.8333, 0.6667, 0.3469], ["Ga", 0.8333, 0.1667, 0.3469], ["N", 0.1667, 0.6667, 0.3343], ["N", 0.3333, 1.0, 0.3343], ["N", 0.1667, 0.1667, 0.3343], ["N", 0.3333, 0.5, 0.3343], ["N", 0.5, 0.8333, 0.3343], ["N", 0.5, 0.3333, 0.3343], ["N", 0.6667, 0.6667, 0.3343], ["N", 0.8333, 1.0, 0.3343], ["N", 0.6667, 0.1667, 0.3343], ["N", 0.8333, 0.5, 0.3343], ["N", 0.0, 0.8333, 0.3343], ["N", 1.0, 0.3333, 0.3343], ["H", 0.3333, 1.0, 0.3143], ["H", 0.1667, 0.1667, 0.3143], ["H", 0.3333, 0.5, 0.3143], ["H", 0.5, 0.8333, 0.3143], ["H", 0.6667, 0.6667, 0.3143], ["H", 0.6667, 0.1667, 0.3143], ["H", 0.8333, 0.5, 0.3143], ["H", 0.0, 0.8333, 0.3143], ["H", 1.0, 0.3333, 0.3143], ["Ga", 0.002, 0.5049, 0.9997], ["Ga", 0.1653, 0.8323, 0.0121], ["Ga", 0.007, 0.0052, 0.9993], ["Ga", 0.1648, 0.3352, 0.998], ["Ga", 0.3426, 0.6738, 0.9982], ["Ga", 0.3321, 0.1711, 0.9962], ["Ga", 0.498, 0.4989, 0.009], ["Ga", 0.6695, 0.836, 0.999], ["Ga", 0.4973, 0.0025, 0.0002], ["Ga", 0.6716, 0.3426, 0.9983], ["Ga", 0.835, 0.6669, 0.996], ["Ga", 0.8255, 0.1625, 0.9976], ["N", 0.1737, 0.6681, 0.0133], ["N", 0.3307, 0.0055, 0.0132], ["N", 0.171, 0.173, 0.012], ["N", 0.3312, 0.5022, 0.0126], ["N", 0.5054, 0.8386, 0.013], ["N", 0.4978, 0.3308, 0.0128], ["N", 0.669, 0.6672, 0.012], ["N", 0.8368, 0.0018, 0.0119], ["N", 0.6645, 0.1713, 0.0119], ["N", 0.8372, 0.5076, 0.0124], ["N", 0.9959, 0.8314, 0.0132], ["N", 0.9968, 0.3328, 0.0117], ["Ga", 0.1672, 0.6624, 0.0519], ["Ga", 0.3374, 0.0051, 0.0518], ["Ga", 0.1678, 0.168, 0.05], ["Ga", 0.3297, 0.4996, 0.0514], ["Ga", 0.5012, 0.8343, 0.0506], ["Ga", 0.4998, 0.3298, 0.0513], ["Ga", 0.67, 0.6698, 0.0511], ["Ga", 0.8338, 0.0015, 0.05], ["Ga", 0.6679, 0.168, 0.05], ["Ga", 0.8337, 0.5013, 0.0502], ["Ga", 0.9947, 0.833, 0.0517], ["Ga", 0.9986, 0.3318, 0.0498], ["N", 0.0, 0.5, 0.0636], ["N", 0.1667, 0.8333, 0.0636], ["N", 0.0, 0.0, 0.0636], ["N", 0.1667, 0.3333, 0.0636], ["N", 0.3333, 0.6667, 0.0636], ["N", 0.3333, 0.1667, 0.0636], ["N", 0.5, 0.5, 0.0636], ["N", 0.6667, 0.8333, 0.0636], ["N", 0.5, 0.0, 0.0636], ["N", 0.6667, 0.3333, 0.0636], ["N", 0.8333, 0.6667, 0.0636], ["N", 0.8333, 0.1667, 0.0636], ["Ga", 0.0, 0.5, 0.102], ["Ga", 0.1667, 0.8333, 0.102], ["Ga", 0.0, 0.0, 0.102], ["Ga", 0.1667, 0.3333, 0.102], ["Ga", 0.3333, 0.6667, 0.102], ["Ga", 0.3333, 0.1667, 0.102], ["Ga", 0.5, 0.5, 0.102], ["Ga", 0.6667, 0.8333, 0.102], ["Ga", 0.5, 0.0, 0.102], ["Ga", 0.6667, 0.3333, 0.102], ["Ga", 0.8333, 0.6667, 0.102], ["Ga", 0.8333, 0.1667, 0.102], ["N", 0.1667, 0.6667, 0.1145], ["N", 0.3333, 1.0, 0.1145], ["N", 0.1667, 0.1667, 0.1145], ["N", 0.3333, 0.5, 0.1145], ["N", 0.5, 0.8333, 0.1145], ["N", 0.5, 0.3333, 0.1145], ["N", 0.6667, 0.6667, 0.1145], ["N", 0.8333, 1.0, 0.1145], ["N", 0.6667, 0.1667, 0.1145], ["N", 0.8333, 0.5, 0.1145], ["N", 0.0, 0.8333, 0.1145], ["N", 1.0, 0.3333, 0.1145], ["Ga", 0.1667, 0.6667, 0.153], ["Ga", 0.3333, 1.0, 0.153], ["Ga", 0.1667, 0.1667, 0.153], ["Ga", 0.3333, 0.5, 0.153], ["Ga", 0.5, 0.8333, 0.153], ["Ga", 0.5, 0.3333, 0.153], ["Ga", 0.6667, 0.6667, 0.153], ["Ga", 0.8333, 1.0, 0.153], ["Ga", 0.6667, 0.1667, 0.153], ["Ga", 0.8333, 0.5, 0.153], ["Ga", 0.0, 0.8333, 0.153], ["Ga", 1.0, 0.3333, 0.153], ["N", 0.0, 0.5, 0.1655], ["N", 0.1667, 0.8333, 0.1655], ["N", 0.0, 0.0, 0.1655], ["N", 0.1667, 0.3333, 0.1655], ["N", 0.3333, 0.6667, 0.1655], ["N", 0.3333, 0.1667, 0.1655], ["N", 0.5, 0.5, 0.1655], ["N", 0.6667, 0.8333, 0.1655], ["N", 0.5, 0.0, 0.1655], ["N", 0.6667, 0.3333, 0.1655], ["N", 0.8333, 0.6667, 0.1655], ["N", 0.8333, 0.1667, 0.1655], ["Ga", 0.0, 0.5, 0.2039], ["Ga", 0.1667, 0.8333, 0.2039], ["Ga", 0.0, 0.0, 0.2039], ["Ga", 0.1667, 0.3333, 0.2039], ["Ga", 0.3333, 0.6667, 0.2039], ["Ga", 0.3333, 0.1667, 0.2039], ["Ga", 0.5, 0.5, 0.2039], ["Ga", 0.6667, 0.8333, 0.2039], ["Ga", 0.5, 0.0, 0.2039], ["Ga", 0.6667, 0.3333, 0.2039], ["Ga", 0.8333, 0.6667, 0.2039], ["Ga", 0.8333, 0.1667, 0.2039], ["N", 0.1667, 0.6667, 0.2165], ["N", 0.3333, 1.0, 0.2165], ["N", 0.1667, 0.1667, 0.2165], ["N", 0.3333, 0.5, 0.2165], ["N", 0.5, 0.8333, 0.2165], ["N", 0.5, 0.3333, 0.2165], ["N", 0.6667, 0.6667, 0.2165], ["N", 0.8333, 1.0, 0.2165], ["N", 0.6667, 0.1667, 0.2165], ["N", 0.8333, 0.5, 0.2165], ["N", 0.0, 0.8333, 0.2165], ["N", 1.0, 0.3333, 0.2165], ["H", 0.3333, 1.0, 0.2365], ["H", 0.1667, 0.1667, 0.2365], ["H", 0.3333, 0.5, 0.2365], ["H", 0.5, 0.8333, 0.2365], ["H", 0.6667, 0.6667, 0.2365], ["H", 0.6667, 0.1667, 0.2365], ["H", 0.8333, 0.5, 0.2365], ["H", 0.0, 0.8333, 0.2365], ["H", 1.0, 0.3333, 0.2365], ["O", 0.6259, 0.8212, 0.8604], ["Mg", 0.8405, 0.2641, 0.7157], ["O", 0.4112, 0.039, 0.6437], ["Mg", 0.4714, 0.429, 0.8894], ["O", 0.1748, 0.3833, 0.8308], ["O", 0.9429, 0.8571, 0.6857], ["Sr", 0.1488, 0.9862, 0.794], ["O", 0.9226, 0.1388, 0.7104], ["O", 0.2907, 0.0603, 0.6966], ["O", 0.1307, 0.7412, 0.9211], ["O", 0.7297, 0.6888, 0.6423], ["O", 0.8515, 0.2466, 0.8609], ["Sr", 0.6138, 0.1111, 0.7644], ["O", 0.6735, 0.8293, 0.9632], ["Sr", 0.7714, 0.7553, 0.885], ["O", 0.159, 0.3441, 0.9624], ["O", 0.3096, 0.7143, 0.709], ["Sr", 0.9918, 0.1241, 0.6152], ["O", 0.5354, 0.5668, 0.5871], ["Mg", 0.7853, 0.8481, 0.6671], ["O", 0.8325, 0.6909, 0.9601], ["Sr", 0.9309, 0.1194, 0.7596], ["O", 0.6966, 0.6266, 0.7637], ["O", 0.4486, 0.6668, 0.7977], ["O", 0.4609, 0.9843, 0.9655], ["Sr", 0.5603, 0.417, 0.7998], ["Sr", 0.5206, 0.5633, 0.6725], ["O", 0.4153, 0.6918, 0.6433], ["O", 0.3058, 0.2371, 0.7962], ["Sr", 0.1768, 0.5759, 0.6677], ["O", 0.8357, 0.1809, 0.5893], ["O", 0.7267, 0.3402, 0.6456], ["Mg", 0.5288, 0.8682, 0.9497], ["Sr", 0.49, 0.8917, 0.6736], ["O", 0.6382, 0.8029, 0.6948], ["O", 0.0187, 0.5202, 0.9647], ["Sr", 0.1669, 0.7709, 0.8753], ["Sr", 0.9333, 0.3469, 0.8111], ["O", 0.6127, 0.3954, 0.9075], ["Sr", 0.9822, 0.812, 0.6219], ["O", 0.8968, 0.9623, 0.9127], ["Sr", 0.8771, 0.5927, 0.6834], ["O", 0.1423, 0.0444, 0.6403], ["O", 0.2969, 0.6501, 0.88], ["Sr", 0.6954, 0.8173, 0.7899], ["O", 0.3731, 0.688, 0.9634], ["Sr", 0.6187, 0.1626, 0.6093], ["Mg", 0.8562, 0.8788, 0.9478], ["Mg", 0.5789, 0.4728, 0.738], ["O", 0.0756, 0.3717, 0.6383], ["O", 0.104, 0.7753, 0.5864], ["Mg", 0.7297, 0.9882, 0.7116], ["O", 0.9838, 0.6626, 0.7304], ["O", 0.4274, 0.3505, 0.644], ["O", 0.6388, 0.4862, 0.7018], ["O", 0.5372, 0.6217, 0.9051], ["O", 0.8691, 0.3029, 0.7524], ["O", 0.1294, 0.7513, 0.652], ["Sr", 0.8877, 0.5442, 0.9283], ["Sr", 0.1012, 0.5243, 0.7331], ["Sr", 0.9239, 0.6993, 0.8273], ["O", 0.0339, 0.9893, 0.9648], ["Sr", 0.8683, 0.8026, 0.7309], ["Sr", 0.4246, 0.605, 0.844], ["O", 0.0757, 0.007, 0.7497], ["Sr", 0.5802, 0.547, 0.9464], ["Sr", 0.0946, 0.1006, 0.6882], ["O", 0.6673, 0.3853, 0.9644], ["O", 0.2602, 0.6127, 0.5863], ["Sr", 0.2901, 0.7679, 0.797], ["O", 0.1696, 0.8314, 0.8281], ["O", 0.2632, 0.3035, 0.8903], ["Sr", 0.3035, 0.8125, 0.6128], ["Sr", 0.8412, 0.5002, 0.7646], ["O", 0.9025, 0.6334, 0.8727], ["Sr", 0.2673, 0.4392, 0.7853], ["Mg", 0.9804, 0.3352, 0.9537], ["Sr", 0.5362, 0.2428, 0.6793], ["O", 0.7735, 0.0954, 0.798], ["O", 0.741, 0.389, 0.5849], ["Sr", 0.2142, 0.8673, 0.7266], ["O", 0.8141, 0.1635, 0.9619], ["O", 0.7872, 0.4543, 0.8143], ["Mg", 0.4997, 0.7751, 0.8916], ["O", 0.3439, 0.9616, 0.7672], ["O", 0.518, 0.9408, 0.5868], ["Sr", 0.7956, 0.1105, 0.908], ["O", 0.9817, 0.3651, 0.9168], ["Sr", 0.1515, 0.1766, 0.9315], ["O", 0.5516, 0.9369, 0.914], ["O", 0.3838, 0.4435, 0.7413], ["Sr", 0.6424, 0.4687, 0.618], ["O", 0.9604, 0.4264, 0.6941], ["O", 0.582, 0.3187, 0.758], ["Sr", 0.6343, 0.8095, 0.6119], ["Sr", 0.4867, 0.7012, 0.7352], ["Sr", 0.8045, 0.0293, 0.8397], ["Sr", 0.2649, 0.2375, 0.8435], ["Sr", 0.7263, 0.3911, 0.8632], ["O", 0.3924, 0.1766, 0.5901], ["Sr", 0.3184, 0.4672, 0.615], ["Sr", 0.9983, 0.4294, 0.5996], ["O", 0.6572, 0.1141, 0.7009], ["Sr", 0.2198, 0.5808, 0.9289], ["Sr", 0.5474, 0.1916, 0.9377], ["Sr", 0.0985, 0.3919, 0.8751], ["Sr", 0.3313, 0.1895, 0.7474], ["Mg", 0.3339, 0.1622, 0.6269], ["O", 0.9134, 0.9058, 0.8167], ["O", 0.1137, 0.5432, 0.7807], ["O", 0.9077, 0.9189, 0.5859], ["O", 0.6995, 0.9249, 0.748], ["Mg", 0.2248, 0.9511, 0.6627], ["O", 0.1439, 0.3056, 0.5865], ["O", 0.5059, 0.429, 0.85], ["Sr", 0.203, 0.8938, 0.9545], ["O", 0.7759, 0.9917, 0.6455], ["O", 0.336, 0.1653, 0.9602], ["Sr", 0.8563, 0.2371, 0.6615]]}, "definitions": "The barrier for holes is the channel's valence edge less the insulator's, and that for electrons is the insulator's conduction edge less the channel's. By our own rule, the glass's valence edge passes over one filled level for every 20 anions, which in oxides usually puts it 0.2 to 0.7 eV under the highest, and with nitrogen can put it further. Its conduction edge passes over up to as many empty levels that are spread over fewer than ten atoms.", "run_times": ["r²SCAN and HSE06 on the channel's crystal (4 atoms): 11 s on 16 vCPUs (Intel Xeon).", "melt, quench and vibrations of the glass with PET-MAD, 6 runs (110 atoms): 1,701 to 2,383 s each on 4 vCPUs (AMD EPYC).", "r²SCAN relaxation of the glass in the DFT code, 6 runs (110 atoms): 141 to 866 s each on 16 vCPUs (AMD EPYC, Intel Xeon).", "levels of the glass in the DFT code, once with HSE06 and twice with dielectric-dependent PBE0, 6 runs (110 atoms): 374 to 1,524 s each on 16 vCPUs (AMD EPYC, Intel Xeon).", "melt and quench of the insulator on the channel with PET-MAD, 10 runs (287 atoms): 663 to 1,899 s each on 16 vCPUs (AMD EPYC, Intel Xeon).", "r²SCAN relaxation of the stack in the DFT code, 10 runs (377 atoms): 468 to 1,275 s each on 16 vCPUs (AMD EPYC, Intel Xeon)."]}